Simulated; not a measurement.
{"formula": "Y3Pt4Si4", "space_group": "Immm", "property": "Bader charges", "method": {"name": "r²SCAN, with Bader's analysis of the density", "program": "our DFT code", "known_error": "In our tests on over 100 crystals, our DFT code's and VASP's mean charges of an element differed by 0.01 e in the median, and by about 0.3 e at most, in perchlorates, where our DFT code's match a calculation with all the electrons."}, "notes": ["Sites are numbered by element in the order of the structure's list, and are given only where an element's atoms differ by 0.05 e or more.", "A Bader charge is not an oxidation state: in a salt it's usually smaller, and in an alloy it also counts how the atoms share the space.", "Our own script averages the atoms' charges, and gives any maximum of the density on a bond between two like atoms of a non-metal or metalloid to those atoms.", "Electrons between the atoms, as in an electride, count as an atom's unless the density has a maximum there.", "The values leave out spin–orbit coupling."], "caution": "The crystal's structure or ground state is in some doubt; see the notes after the results.", "values": {"mean_charges_e": {"Y": 1.73, "Pt": -1.3, "Si": 0.01}, "charges_of_unlike_sites_e": {"Y1": 1.77, "Y2": 1.71, "Si1": -0.51, "Si2": 0.52}, "mean_basin_volumes_Å3": {"Y": 14.2, "Pt": 22.1, "Si": 15.8}}, "structure": {"cell": {"a": 4.136, "b": 6.959, "c": 13.501}, "sites": [["Y", "2a", 0, 0, 0], ["Y", "4j", 0.5, 0, 0.376], ["Pt", "8l", 0, 0.2979, 0.3278], ["Si", "4h", 0, 0.1823, 0.5], ["Si", "4i", 0, 0, 0.222]], "relaxed_in": "r²SCAN", "starting_structure": "a guess, made by putting other elements into a known structure and scaling its cell"}, "ground_state": {"method": "r²SCAN", "program": "our DFT code", "energy_above_hull_meV_per_atom": 66, "magnetic_order": "none"}, "notes_on_the_results": {"notes": ["The remaining notes are on the crystal's structure and ground state.", "Another structure of this formula, one from Alexandria in space group Immm too but with its atoms arranged differently, lies 51 meV per atom below the crystal."]}, "run_times": {"this_property": ["Our DFT code, r²SCAN single point with Bader charges (11 atoms, 480 k-points): 85 s on 4 vCPUs (Intel Xeon)."]}}